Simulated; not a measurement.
{"material": "amorphous Hf₂Ta₂O₉ on monolayer MoS₂", "family": "amorphous insulators on monolayer channels", "design": {"channel": "MoS2", "host": "Ta", "guest": "Hf", "share": 0.5, "nitrogen": 0}, "what": "one periodic stack of amorphous Hf₂Ta₂O₉ and monolayer MoS₂, with two interfaces", "formula": "Hf16Mo12Ta16H8O76S24", "method": "A stack is periodic, with one perfect trigonal prismatic sheet of 12 formula units between the two faces of a film of the insulator. The film was melted and quenched alone by the learned potential PET-MAD, with every mass set to 25 u, and four hydrogens on each face, which extra anions balance (two H₂O in an oxide). Restraints kept it within 21 Å, the anions apart, and each hydrogen on an anion near its face. That potential, with D3's dispersion, laid the sheet on the film and set the stack's height. Then r²SCAN+rVV10 relaxed its atoms for up to about eight steps at Γ, and r²SCAN at one other k-point lined up the sheet and the film's middle by the potentials at their atoms. The insulator's edges are medians over 6 cells of the glass alone, which PET-MAD quenched and r²SCAN relaxed. They are from PBE0 with 1/ε∞ of exact exchange, in one snapshot of PET-MAD's zero-point and 300 K vibrations. The sheet is cut from the 2H crystal, as r²SCAN+rVV10 relaxes that. Its edges are the free sheet's in HSE06, each moved as spin–orbit coupling moves r²SCAN's. The code is our DFT code, but for the crystal, the spin–orbit shifts and the glass's ε∞, which are VASP's.", "check_against_measurements": {"summary": "This method failed its check, against 20 barriers for holes by photoemission on MoS₂ and WS₂ of one or more layers. A change of insulator was 1.31 eV off (root mean square), where 0.5 was allowed and predicting no change gives 1.28. The values were 1.0 eV off, and the worst, one each of TiO₂ and ZnO, 2.5 eV. Three changes of channel on silica were 0.95 eV off, against 0.57. Six conduction edges by internal photoemission were from 0.4 eV too low to 1.4 eV too high. These figures are from before hydrogen was tethered to the anions in the melt. The channel's gap, which the barrier for electrons subtracts, is unchecked, as are the density, the permittivity and the bonds.", "properties": {}}, "caveats": ["The barriers rest on the dipoles of the film's faces, which the potential and the assumed amount of hydrogen set, and the standard errors leave that out. The potential feels no long-range field, and nothing keeps a film unpolarised. So a stack's barriers are for the film's middle, between faces whose own can differ by 2 eV. An insulator that is grown on a sheet may meet it quite differently, and its screening of the sheet's gap isn't included.", "A stack has a gap if r²SCAN gives it over 0.3 eV at its one k-point. The others are averaged in, and the mean is unsound if they are the majority.", "By our own rule, a cell is partly crystallised if its cations' strongest Bragg peak is over half a perfect crystal's. Glassy ones have 0.15 to 0.4 of it, and some lie between.", "The hybrid's gaps of these glasses can miss those of real films by about 2 eV either way. Silica's is 9.9 eV against a measured 8.9 (Afanas'ev and Stesmans, 2000).", "The quick quench leaves defects in some films, such as molecules of water, or silicon with under four anions."], "against_photoemission": "This very pair wasn't compared. In the check's Hf₀.₆₄Al₀.₃₆O₁.₈₂ on multilayer MoS₂, the barrier for holes is 0.34 eV below one group's measured value. In the check's HfO₂ on multilayer MoS₂, the barrier for holes is 0.19 eV above the median of 2 series of measurements (whose values span 0.2 eV). This design may miss by another amount.", "this_stack": {"electron_barrier_ev": 2.054, "hole_barrier_ev": 1.735, "r2scan_gap_at_one_k_point_ev": 2.145}, "mean_of_all_stacks": {"electron_barrier_ev": 1.535, "hole_barrier_ev": 2.255, "percent_with_a_gap": 100.0}, "partly_crystallised": false, "strongest_bragg_peak_of_the_cations": 0.281, "closest_pair_across_without_hydrogen": {"atoms": "S–O", "angstrom": 2.96}, "hydrogens_on_no_anion": 0, "oxygens_with_two_or_more_hydrogens": 0, "quench_ps": 14.1, "structure_from_learned_potential": {"lattice_angstrom": [[11.0, 0.0, 0.0], [-5.5, 9.526, 0.0], [0.0, 0.0, 27.027]], "sites_fractional": [["Mo", 0.1636, 0.6628, 0.0615], ["S", 0.8319, 0.3307, 0.0038], ["S", 0.8298, 0.3293, 0.1188], ["Mo", 0.3303, 0.9953, 0.0613], ["S", 0.9974, 0.663, 0.0041], ["S", 0.9973, 0.663, 0.1191], ["Mo", 0.1636, 0.1628, 0.0616], ["S", 0.8311, 0.8295, 0.0038], ["S", 0.8299, 0.8296, 0.1188], ["Mo", 0.3308, 0.4972, 0.0615], ["S", 0.9968, 0.1636, 0.0045], ["S", 0.9964, 0.1629, 0.1191], ["Mo", 0.4965, 0.8292, 0.0606], ["S", 0.1636, 0.4963, 0.0041], ["S", 0.164, 0.4969, 0.1191], ["Mo", 0.4981, 0.3306, 0.0614], ["S", 0.1631, 0.9951, 0.0044], ["S", 0.1639, 0.9959, 0.1189], ["Mo", 0.6641, 0.6633, 0.0612], ["S", 0.3311, 0.3305, 0.0044], ["S", 0.3311, 0.3304, 0.119], ["Mo", 0.8297, 0.9958, 0.0613], ["S", 0.4973, 0.6627, 0.0035], ["S", 0.498, 0.6647, 0.1186], ["Mo", 0.6644, 0.1632, 0.0608], ["S", 0.3295, 0.8287, 0.0036], ["S", 0.3313, 0.8297, 0.1186], ["Mo", 0.8311, 0.4966, 0.0615], ["S", 0.4969, 0.1635, 0.0036], ["S", 0.4978, 0.1632, 0.1185], ["Mo", 0.9966, 0.8284, 0.0616], ["S", 0.6647, 0.497, 0.0039], ["S", 0.6644, 0.4975, 0.1188], ["Mo", 0.997, 0.3301, 0.0617], ["S", 0.6641, 0.9963, 0.0032], ["S", 0.6616, 0.9954, 0.1179], ["O", 0.1283, 0.3439, 0.8463], ["Hf", 0.0334, 0.6504, 0.7541], ["O", 0.7285, 0.4942, 0.4216], ["O", 0.6436, 0.65, 0.4581], ["O", 0.681, 0.5627, 0.5866], ["Ta", 0.8268, 0.3075, 0.3923], ["O", 0.9298, 0.9647, 0.7256], ["O", 0.2234, 0.6557, 0.5984], ["Ta", 0.1701, 0.2001, 0.8541], ["Ta", 0.349, 0.6411, 0.5456], ["O", 0.8905, 0.3638, 0.4565], ["O", 0.1981, 0.4889, 0.315], ["O", 0.8811, 0.1419, 0.5389], ["O", 0.0192, 0.0365, 0.8283], ["O", 0.0483, 0.1501, 0.4601], ["Ta", 0.3879, 0.0668, 0.8406], ["O", 0.1525, 0.1767, 0.5472], ["O", 0.2844, 0.3311, 0.6561], ["O", 0.7141, 0.7114, 0.7621], ["O", 0.813, 0.9517, 0.4687], ["O", 0.8772, 0.8158, 0.3958], ["O", 0.9762, 0.4848, 0.3654], ["Hf", 0.0309, 0.3846, 0.7899], ["O", 0.3705, 0.5268, 0.5003], ["O", 0.7551, 0.0536, 0.2223], ["Ta", 0.8478, 0.6876, 0.4432], ["O", 0.4616, 0.2877, 0.3777], ["Hf", 0.0004, 0.4449, 0.2949], ["O", 0.4167, 0.2827, 0.5879], ["O", 0.9947, 0.2676, 0.2651], ["Ta", 0.4996, 0.4585, 0.6144], ["O", 0.8388, 0.2085, 0.7808], ["O", 0.5659, 0.4688, 0.6808], ["O", 0.8261, 0.3393, 0.5902], ["O", 0.1751, 0.7895, 0.7053], ["O", 0.0046, 0.5703, 0.2451], ["O", 0.3592, 0.7476, 0.3726], ["Hf", 0.521, 0.4457, 0.4222], ["O", 0.3553, 0.5949, 0.7048], ["O", 0.7354, 0.9355, 0.8148], ["O", 0.5845, 0.0927, 0.5289], ["Hf", 0.0622, 0.5547, 0.4727], ["O", 0.6546, 0.8932, 0.3911], ["Hf", 0.2015, 0.8249, 0.6261], ["O", 0.0914, 0.9074, 0.5925], ["O", 0.6292, 0.7463, 0.6694], ["Hf", 0.3058, 0.117, 0.4071], ["Ta", 0.8867, 0.885, 0.7849], ["O", 0.6379, 0.1573, 0.3969], ["O", 0.1207, 0.4553, 0.5337], ["O", 0.4409, 0.5396, 0.3811], ["Ta", 0.4962, 0.7869, 0.7], ["Hf", 0.8888, 0.7239, 0.5805], ["O", 0.0255, 0.0987, 0.6407], ["O", 0.6929, 0.9658, 0.7158], ["O", 0.2853, 0.9754, 0.7865], ["O", 0.359, 0.9909, 0.3729], ["O", 0.8621, 0.7672, 0.6564], ["O", 0.8981, 0.4692, 0.8025], ["O", 0.4126, 0.5639, 0.5982], ["Hf", 0.2103, 0.1373, 0.6173], ["O", 0.5608, 0.0769, 0.8339], ["Ta", 0.5134, 0.962, 0.3756], ["Ta", 0.6617, 0.0569, 0.7706], ["O", 0.8804, 0.9946, 0.3198], ["O", 0.314, 0.026, 0.4739], ["O", 0.9645, 0.5785, 0.5339], ["Hf", 0.931, 0.0263, 0.3986], ["O", 0.2914, 0.0384, 0.6617], ["O", 0.5165, 0.8049, 0.5304], ["O", 0.8001, 0.2891, 0.31], ["O", 0.1285, 0.3037, 0.7446], ["O", 0.2964, 0.9633, 0.8969], ["O", 0.261, 0.7248, 0.4991], ["O", 0.586, 0.9913, 0.3112], ["O", 0.7192, 0.038, 0.6234], ["O", 0.4612, 0.8625, 0.7586], ["O", 0.8446, 0.5677, 0.72], ["Hf", 0.6161, 0.8183, 0.4588], ["O", 0.3479, 0.2991, 0.459], ["Ta", 0.7282, 0.6352, 0.7014], ["Ta", 0.1907, 0.4174, 0.6893], ["O", 0.0149, 0.6813, 0.4378], ["O", 0.1549, 0.6129, 0.8082], ["O", 0.5628, 0.1298, 0.7361], ["O", 0.1241, 0.0737, 0.3809], ["O", 0.9973, 0.6404, 0.6236], ["O", 0.834, 0.8844, 0.5808], ["O", 0.4179, 0.8714, 0.6624], ["O", 0.9127, 0.7949, 0.5068], ["O", 0.0751, 0.4966, 0.7257], ["Ta", 0.3974, 0.9407, 0.5064], ["Hf", 0.7863, 0.1028, 0.2919], ["Hf", 0.9559, 0.0097, 0.5245], ["O", 0.4907, 0.9113, 0.4497], ["O", 0.9822, 0.7857, 0.7897], ["O", 0.359, 0.2219, 0.8396], ["Ta", 0.7403, 0.1503, 0.5705], ["O", 0.3383, 0.9235, 0.5719], ["Hf", 0.3649, 0.9763, 0.7181], ["Ta", 0.0191, 0.4968, 0.5895], ["Hf", 0.1974, 0.323, 0.492], ["O", 0.8979, 0.1882, 0.3776], ["O", 0.066, 0.3939, 0.637], ["O", 0.1748, 0.4689, 0.4328], ["O", 0.1594, 0.1632, 0.9168], ["Hf", 0.8328, 0.9501, 0.6542], ["Ta", 0.2848, 0.5592, 0.3751], ["H", 0.0794, 0.2629, 0.2664], ["H", 0.8647, 0.906, 0.3076], ["H", 0.9978, 0.6102, 0.2146], ["H", 0.8309, 0.1036, 0.1995], ["H", 0.7559, 0.9724, 0.848], ["H", 0.2409, 0.9746, 0.9227], ["H", 0.1608, 0.6402, 0.8422], ["H", 0.8034, 0.4139, 0.7907]]}, "structure_after_r2scan": {"lattice_angstrom": [[11.0, 0.0, 0.0], [-5.5, 9.526, 0.0], [0.0, 0.0, 27.027]], "sites_fractional": [["Mo", 0.1274, 0.6488, 0.0692], ["S", 0.7939, 0.3157, 0.0114], ["S", 0.7937, 0.3148, 0.1271], ["Mo", 0.2939, 0.9818, 0.069], ["S", 0.9603, 0.6485, 0.0115], ["S", 0.9608, 0.6493, 0.1271], ["Mo", 0.128, 0.149, 0.0686], ["S", 0.7938, 0.8155, 0.0114], ["S", 0.794, 0.8158, 0.127], ["Mo", 0.294, 0.482, 0.0692], ["S", 0.96, 0.1489, 0.0114], ["S", 0.9619, 0.1494, 0.1261], ["Mo", 0.4604, 0.8154, 0.0688], ["S", 0.1274, 0.4822, 0.0113], ["S", 0.1273, 0.4822, 0.127], ["Mo", 0.4608, 0.3156, 0.0694], ["S", 0.1273, 0.9814, 0.0111], ["S", 0.1276, 0.9825, 0.1266], ["Mo", 0.6274, 0.6488, 0.0692], ["S", 0.2952, 0.3163, 0.0114], ["S", 0.2937, 0.3151, 0.1269], ["Mo", 0.7933, 0.982, 0.0691], ["S", 0.4607, 0.6483, 0.0113], ["S", 0.4606, 0.649, 0.1269], ["Mo", 0.6272, 0.1485, 0.069], ["S", 0.2934, 0.8149, 0.0112], ["S", 0.2942, 0.8155, 0.1269], ["Mo", 0.7938, 0.4819, 0.0694], ["S", 0.4605, 0.149, 0.0113], ["S", 0.4606, 0.1483, 0.1269], ["Mo", 0.9606, 0.8156, 0.0691], ["S", 0.6274, 0.482, 0.0115], ["S", 0.6273, 0.4822, 0.1271], ["Mo", 0.9605, 0.3159, 0.0691], ["S", 0.6272, 0.9821, 0.011], ["S", 0.626, 0.9814, 0.1266], ["O", 0.1212, 0.3352, 0.8392], ["Hf", 0.0318, 0.6527, 0.7467], ["O", 0.7592, 0.4899, 0.4206], ["O", 0.6622, 0.6467, 0.4529], ["O", 0.6935, 0.5784, 0.6076], ["Ta", 0.8373, 0.3099, 0.3941], ["O", 0.9407, 0.9893, 0.7275], ["O", 0.2305, 0.6602, 0.5919], ["Ta", 0.1529, 0.1899, 0.8587], ["Ta", 0.3612, 0.6406, 0.5408], ["O", 0.9171, 0.3543, 0.4562], ["O", 0.2254, 0.5031, 0.3109], ["O", 0.8995, 0.1557, 0.5382], ["O", 0.0082, 0.0202, 0.8336], ["O", 0.0642, 0.1536, 0.4588], ["Ta", 0.3746, 0.0487, 0.8391], ["O", 0.1718, 0.1886, 0.5449], ["O", 0.2919, 0.3383, 0.6533], ["O", 0.7238, 0.7181, 0.7542], ["O", 0.8286, 0.9539, 0.47], ["O", 0.8993, 0.8219, 0.3991], ["O", 0.0222, 0.499, 0.3767], ["Hf", 0.03, 0.3825, 0.7828], ["O", 0.3992, 0.5287, 0.4993], ["O", 0.7858, 0.0571, 0.227], ["Ta", 0.8728, 0.6891, 0.4446], ["O", 0.4896, 0.2846, 0.3736], ["Hf", 0.0281, 0.475, 0.303], ["O", 0.4315, 0.2907, 0.5889], ["O", 0.0099, 0.3011, 0.2649], ["Ta", 0.4901, 0.4565, 0.6208], ["O", 0.8354, 0.2089, 0.778], ["O", 0.5518, 0.4714, 0.6882], ["O", 0.8354, 0.3539, 0.585], ["O", 0.1775, 0.7903, 0.6984], ["O", 0.0286, 0.6174, 0.2626], ["O", 0.3968, 0.7483, 0.3725], ["Hf", 0.5486, 0.4426, 0.4178], ["O", 0.354, 0.5986, 0.6983], ["O", 0.729, 0.9296, 0.811], ["O", 0.5977, 0.0939, 0.5272], ["Hf", 0.0887, 0.5553, 0.4581], ["O", 0.6855, 0.9018, 0.3898], ["Hf", 0.2068, 0.8296, 0.6196], ["O", 0.0986, 0.9231, 0.5886], ["O", 0.6373, 0.7574, 0.6643], ["Hf", 0.3268, 0.1175, 0.4023], ["Ta", 0.8876, 0.8865, 0.7821], ["O", 0.6534, 0.1582, 0.4006], ["O", 0.1488, 0.463, 0.526], ["O", 0.4739, 0.5335, 0.3721], ["Ta", 0.4986, 0.7892, 0.695], ["Hf", 0.8874, 0.7427, 0.5845], ["O", 0.0365, 0.1106, 0.6384], ["O", 0.6936, 0.968, 0.714], ["O", 0.285, 0.9797, 0.7807], ["O", 0.3781, 0.9866, 0.3686], ["O", 0.8855, 0.7978, 0.6581], ["O", 0.896, 0.47, 0.7928], ["O", 0.4197, 0.5704, 0.5972], ["Hf", 0.2196, 0.1435, 0.6145], ["O", 0.553, 0.0731, 0.8307], ["Ta", 0.5358, 0.9652, 0.3742], ["Ta", 0.6585, 0.057, 0.7686], ["O", 0.9102, 0.0119, 0.3183], ["O", 0.3358, 0.0282, 0.4684], ["O", 0.9798, 0.5617, 0.5185], ["Hf", 0.9476, 0.0292, 0.3983], ["O", 0.2994, 0.0413, 0.6566], ["O", 0.5297, 0.8068, 0.527], ["O", 0.8278, 0.3182, 0.3169], ["O", 0.1197, 0.3028, 0.736], ["O", 0.2818, 0.9153, 0.889], ["O", 0.281, 0.7252, 0.4915], ["O", 0.6176, 0.0137, 0.3113], ["O", 0.7357, 0.0602, 0.6237], ["O", 0.4581, 0.8621, 0.7537], ["O", 0.8485, 0.5717, 0.7098], ["Hf", 0.636, 0.8176, 0.4563], ["O", 0.3708, 0.2999, 0.4536], ["Ta", 0.7303, 0.6389, 0.6928], ["Ta", 0.1847, 0.4235, 0.6822], ["O", 0.046, 0.7015, 0.4348], ["O", 0.152, 0.6095, 0.8006], ["O", 0.5652, 0.1309, 0.7317], ["O", 0.1436, 0.0794, 0.3796], ["O", 0.005, 0.6517, 0.6104], ["O", 0.839, 0.8998, 0.5804], ["O", 0.4239, 0.8757, 0.6569], ["O", 0.9144, 0.7854, 0.5091], ["O", 0.0738, 0.4988, 0.7175], ["Ta", 0.4156, 0.9416, 0.5023], ["Hf", 0.819, 0.1258, 0.2949], ["Hf", 0.9715, 0.0239, 0.5253], ["O", 0.516, 0.9158, 0.447], ["O", 0.9863, 0.7887, 0.783], ["O", 0.3365, 0.1952, 0.8494], ["Ta", 0.756, 0.1641, 0.5685], ["O", 0.3413, 0.9244, 0.5653], ["Hf", 0.3676, 0.9768, 0.7135], ["Ta", 0.0312, 0.506, 0.5769], ["Hf", 0.2233, 0.3292, 0.4875], ["O", 0.9075, 0.1889, 0.3755], ["O", 0.0735, 0.3957, 0.6265], ["O", 0.2136, 0.4675, 0.4275], ["O", 0.128, 0.1734, 0.9221], ["Hf", 0.8439, 0.9686, 0.6555], ["Ta", 0.3213, 0.5591, 0.3701], ["H", 0.0957, 0.3001, 0.259], ["H", 0.9129, 0.9382, 0.3001], ["H", 0.0138, 0.6644, 0.2356], ["H", 0.8558, 0.0954, 0.2014], ["H", 0.7342, 0.9476, 0.8461], ["H", 0.2204, 0.9092, 0.9155], ["H", 0.1594, 0.6395, 0.8345], ["H", 0.8019, 0.4136, 0.7803]]}, "definitions": "The barrier for holes is the channel's valence edge less the insulator's, and that for electrons is the insulator's conduction edge less the channel's. By our own rule, the glass's valence edge passes over one filled level for every 20 anions, which in oxides usually puts it 0.2 to 0.7 eV under the highest, and with nitrogen can put it further. Its conduction edge passes over up to as many empty levels that are spread over fewer than ten atoms.", "run_times": ["r²SCAN and HSE06 on the channel in our DFT code, 2 runs (3 to 12 atoms): 8 to 30 s each on 16 vCPUs (AMD EPYC, Intel Xeon).", "melt, quench and vibrations of the glass with PET-MAD, 6 runs (104 atoms): 1,534 to 1,599 s each on 4 vCPUs (AMD EPYC).", "r²SCAN relaxation of the glass in our DFT code, 6 runs (104 atoms): 231 to 659 s each on 16 vCPUs (AMD EPYC, Intel Xeon).", "levels of the glass in our DFT code, once with HSE06 and twice with dielectric-dependent PBE0, 6 runs (104 atoms): 315 to 992 s each on 16 vCPUs (AMD EPYC, Intel Xeon).", "melt and quench of the film with PET-MAD, 16 runs (116 atoms): 1,601 to 2,113 s each on 4 vCPUs (AMD EPYC).", "relaxation of the sheet on the film with PET-MAD and D3, 16 runs (152 atoms): 332 to 629 s each on 4 vCPUs (AMD EPYC).", "r²SCAN+rVV10 relaxation of the stack in our DFT code, 16 runs (152 atoms): 73 to 117 s each on 16 vCPUs (AMD EPYC)."]}